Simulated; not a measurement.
{"formula": "HgGaPaO5", "space_group": "C2/c", "property": "relaxed structure and formation energy", "method": {"name": "r²SCAN", "program": "dft", "known_error": "On compounds of Pa to Cm in our tests, with or without rVV10, it missed over 50 measured formation enthalpies by 0.07 to 0.08 eV per atom and 147 volumes by 2.2% on average. Its competing phases and elements may have used any of our builds. Put on one zero, their energies agreed within 0.13 meV per atom in nine of ten, but about one magnetic run in fifty ended in another state."}, "notes": ["The values with spin–orbit coupling rest on a further run, with no atom moved. All the others leave it out. With Pa to Cm we haven't tested the coupling's effect on the formation energy against measurement, and it can differ much between functionals and between programs.", "The hull is built from a list of measured and predicted phases of these elements, in the same method. Most of those were relaxed by a learned potential and then loosely by DFT, which in a few left the potential's cell as it was.", "In our tests the cohesive energies of Th to Cm missed by up to 1 eV per atom.", "A label such as O1 counts that element's sites, in the structure's order.", "Our list of phases has no other structure of this formula, so none was compared.", "Few compounds of Pa have been made, so a missing competing phase is likelier than usual.", "Protactinium has no stable isotope, so this crystal is radioactive.", "Where empty 5f levels set the gap, that in r²SCAN can be far narrower than a hybrid functional's, and we haven't tested it against measurement.", "With spin–orbit coupling a gap in r²SCAN is usually too narrow, so it needn't be nearer the real one than the gap without."], "values": {"formation_energy_eV_per_atom": -2.345, "energy_above_hull_meV_per_atom": 92, "cohesive_energy_eV_per_atom": 5.33, "band_gap_eV": 2.64, "gap_is_direct": false, "least_direct_gap_eV": 2.78, "density_g_per_cm3": 7.16, "volume_Å3_per_atom": 16.85, "magnetic_order": "none", "formation_energy_with_spin_orbit_eV_per_atom": -2.358, "band_gap_with_spin_orbit_eV": 2.54, "least_direct_gap_with_spin_orbit_eV": 2.66, "dimensions_of_bonding": 3, "is_polar": false, "nearest_neighbours_Å": {"Ga–O": 1.82, "Hg–O": 2.08, "Pa–O": 2.09}, "neighbours": {"Hg": "3 O (1 at 2.08 and 2 at 2.24 Å) [HgO₃, flat, with angles of 74 and 143°]", "Ga": "4 O (2 at 1.82 and 2 at 1.85 Å) [GaO₄ tetrahedron, angles 93 to 115°]", "Pa": "6 O (2 at 2.09, 2 at 2.20 and 2 at 2.27 Å) [PaO₆ octahedron]", "O1": "1 Hg at 2.08 Å and 2 Pa at 2.27 Å", "O2": "1 Ga at 1.85 Å, 1 Pa at 2.20 Å and 1 Hg at 2.24 Å", "O3": "1 Ga at 1.82 Å and 1 Pa at 2.09 Å"}, "shortest_distances_of_other_pairs_Å": {"Hg–Ga": 3.06, "Hg–Pa": 3.56, "Ga–Pa": 3.72}, "lowest_mixture_of_other_formulas": [{"formula": "Pa2O5", "space_group": "R-3m", "share_of_atoms": 0.438, "formation_energy_eV_per_atom": -3.848, "structure_is_from": "our own calculations"}, {"formula": "Ga2O3", "space_group": "C2/m", "share_of_atoms": 0.312, "formation_energy_eV_per_atom": -2.087, "structure_is_from": "the Materials Project"}, {"formula": "HgO", "space_group": "Pnma", "share_of_atoms": 0.25, "formation_energy_eV_per_atom": -0.403, "structure_is_from": "the Materials Project"}], "energy_above_that_mixture_meV_per_atom": 92}, "structure": {"cell": {"a": 8.191, "b": 8.97, "c": 8.301, "beta": 117.87}, "sites": [["Hg", "4e", 0, 0.0688, 0.25], ["Ga", "4e", 0, 0.4099, 0.25], ["Pa", "4c", 0.25, 0.25, 0], ["O", "4e", 0, 0.8373, 0.25], ["O", "8f", 0.0844, 0.2679, 0.1446], ["O", "8f", 0.183, 0.4703, 0.9125]], "relaxed_in": "r²SCAN", "before_relaxation": {"source": "a calculated one from the Alexandria database", "space_group": "C2/c", "cell": {"a": 8.313, "b": 9.041, "c": 8.392, "beta": 117.92}, "sites": [["Hg", "4e", 0, 0.0685, 0.25], ["Ga", "4e", 0, 0.4099, 0.25], ["Pa", "4c", 0.25, 0.25, 0], ["O", "4e", 0, 0.835, 0.25], ["O", "8f", 0.0877, 0.2681, 0.1466], ["O", "8f", 0.1801, 0.4682, 0.913]]}}, "notes_on_the_results": {"notes": ["DFT reaches this structure both by itself and after a learned potential has taken the relaxation's first steps. No distortion of lower symmetry was looked for, except any that an order of spins or orbitals brings, so the crystal may be unstable against one.", "Through its 3 O, Hg shares an edge with 1 Ga, and corners with 4 Pa. Through its 4 O, Ga shares an edge with 1 Hg, and corners with 4 Pa. Through its 6 O, Pa shares corners with 4 Hg, 4 Ga and 2 Pa (Pa–O–Pa 140°).", "The formation energy is relative to solid Hg, α-Ga, tetragonal Pa and O₂ molecules.", "No moments survive from a start with parallel spins.", "The band gap is indirect, from a point near k = (0.03, 0.61, 0.03) to Γ. The least direct gap lies at a point near k = (0, 0.11, 0). Here k is in the reciprocal axes of the conventional cell."]}, "run_times": {"relaxation_and_ground_state": ["The learned potential PET-MAD, first guess at the structure, which DFT may not use (16 atoms): 14 s on 4 vCPUs (Intel Xeon).", "r²SCAN single point, 3 runs (16 atoms): from 9 s (30 k-points) to 24 s (32 k-points, spin-polarised) on 4 vCPUs (Intel Xeon), summing to 57 s.", "r²SCAN single point (16 atoms, 144 k-points): 10 s on 16 vCPUs (Intel Xeon).", "r²SCAN relaxation, 2 runs (16 atoms, 7 steps): 5 s (30 k-points) and 10 s (36 k-points) on 16 vCPUs.", "r²SCAN single point with band energies (16 atoms, 36 k-points, bands at 76 k-points): 12 s on 16 vCPUs (Intel Xeon).", "r²SCAN single point with band energies, 2 runs (16 atoms, 36 k-points): 16 s (bands at 15 k-points) and 18 s (bands at 29 k-points) on 4 vCPUs (Intel Xeon).", "r²SCAN+SOC single point with band energies, 2 runs (16 atoms, 30 k-points): 13 s (bands at 12 k-points) and 13 s (with a search for the band edges over many further k-points) on 16 vCPUs (Intel Xeon).", "Together these used 24 vCPU-minutes."]}}